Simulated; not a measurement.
{"formula": "KTlFe2Br8", "space_group": "P-1", "property": "effective masses", "method": {"name": "r²SCAN+U+rVV10 without spin–orbit coupling or phonons, as the bare bands' conductivity masses, averaged over each edge's carriers at 300 K", "program": "The DFT code and BoltzTraP2 26.3.1"}, "notes": ["A carrier's mass is the harmonic mean over directions.", "The distance to the next band is the least at one k-point, among the states within 0.1 eV of the edge.", "Spin–orbit coupling on its heavy atoms can change the masses markedly.", "The moments are held in their order, which a real crystal may have lost at 300 K. Another order, even of nearly the same energy, can halve or double a heavy mass.", "Values are capped at 50 mₑ. A heavier mass is only rough, and the interpolation's noise can make it far too light.", "These masses can depend strongly on the U, and with the same U two codes differed by a quarter in one of our tests. Real carriers in such a crystal may hop as small polarons, which are left out.", "The remaining notes are on the crystal's structure and ground state.", "In our tests on five chlorides and bromides, the gap in r²SCAN with a U was up to 1.5 eV too narrow.", "r²SCAN+U+rVV10 can choose the wrong magnetic order, or give one to a crystal that really has none."], "caution": "Some of these results are doubtful; see the notes after them.", "values": {"electron_mass_mₑ": 6.7, "electron_masses_by_direction_mₑ": {"along a": 2.4, "along c": 29, "normal to the ac plane": "over 50"}, "electron_density_of_states_mass_mₑ": 7.3, "effective_density_of_conduction_states_at_300_K_per_cm3": 5e+20, "distance_to_the_next_conduction_band_of_its_spin_eV": 0.0, "hole_mass_mₑ": 4.4, "hole_masses_by_direction_mₑ": {"at 16° from [10−1]": 2.7, "at 18° from the normal to the ac plane": 4.6, "at 17° from [111]": 12}, "hole_density_of_states_mass_mₑ": 6.4, "effective_density_of_valence_states_at_300_K_per_cm3": 4.1e+20, "distance_to_the_next_valence_band_of_its_spin_eV": 0.0}, "structure": {"cell": {"a": 6.153, "b": 6.61, "c": 10.972, "alpha": 89.76, "beta": 89.98, "gamma": 70.42}, "sites": [["K", "1a", 0, 0, 0], ["Tl", "1b", 0, 0, 0.5], ["Fe", "2i", 0.4714, 0.4166, 0.2509], ["Br", "2i", 0.1332, 0.629, 0.748], ["Br", "2i", 0.2539, 0.7869, 0.2491], ["Br", "2i", 0.4033, 0.2614, 0.4337], ["Br", "2i", 0.4056, 0.2589, 0.069]], "relaxed_in": "r²SCAN+U+rVV10 (U = 2.5 eV on Fe)", "starting_structure": "a calculated one from the Alexandria database"}, "ground_state": {"method": "r²SCAN+U+rVV10", "program": "dft", "energy_above_hull_meV_per_atom": 39, "magnetic_order": "antiferromagnetic"}, "notes_on_the_results": {"notes": ["Electrons: 2.44 mₑ along a, 29.4 along c and 680 normal to the ac plane, with a harmonic mean of 6.73. Their density-of-states mass, with all bands and valleys, is 7.31 mₑ. At the edge's own wavevector, the next band of its spin lies 0.04 eV higher. Among the states within 0.1 eV of the edge, that vertical distance falls to zero.", "The magnetic cell is twice as large as the crystal's primitive cell. That folds the bands, so the next band can be the same one, brought from another wavevector.", "The remaining notes are on the crystal's structure and ground state.", "The crystal's relaxation began in space group C2/m with 12 atoms in the primitive cell, and didn't keep that symmetry."], "on_the_method": {"known_error": "We have no test on magnets or on bands as narrow as its electrons' and holes', whose masses depend strongly on the functional and the U, and whose real carriers often hop as small polarons."}}, "run_times": {"this_property": ["r²SCAN+U+rVV10 single point with band energies, 6 runs (24 atoms, 64 k-points, spin-polarised): from 18 s (bands at 2 k-points) to 4.7 min (bands at 278 k-points) on 16 vCPUs, summing to 14 min.", "BoltzTraP2, band interpolation and Boltzmann transport (24 atoms, 44 bands, 546 irreducible k-points): 11 s on 4 vCPUs (AMD EPYC).", "Together these used 3.7 vCPU-hours."]}}